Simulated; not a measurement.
{"material": "amorphous SiO₂/largely crystalline HfO₂ with an oxide layer of 50% Ge and 50% Y", "family": "dipole layers between amorphous silica and largely crystalline hafnia", "design": {"dopant": "Y", "codopant": "Ge", "share": 50}, "added_cations_1e14_per_cm2": {"Ge": 3.63, "Y": 3.63}, "method": "Learned potentials made this structure. NEP89 quenched the two films, and PET-MAD relaxed them, and then, with every mass set to 25 u, melted the middle of the stack at 5000 K, held it at 3200 K for 4.5 ps, cooled it to 1400 K in 9 ps and then to 100 K, and relaxed it. r²SCAN at 500 eV (PAW, Γ point, dipole correction) then relaxed it for up to 12 steps, towards 0.12 eV/Å. Atoms tagged 0 stayed where the potentials put them, and those tagged 2 moved as one body. The undoped stacks' and crystalline oxides' values were calculated beforehand in the DFT code, with the same PAW files. A threshold shift is the vacuum step of a blank, which is the same stack with a layer of HfO₂, less this stack's.", "check_against_measurements": "This method missed its check: for six elements, differences between mean shifts were 0.32 V off, where 0.25 was allowed and predicting no change gives 0.44. That supports a large change's direction, and not its size. The other quantities are unchecked. No measured shift was compared for Ge. Measured with Y alone, in other stacks: −0.14 V for 0.1 nm of its oxide, and −0.22 V for 0.7 nm (Zheng et al., IEEE Transactions on Electron Devices, 2022).", "limits": "There is no silicon channel, gate metal or fixed charge, and the layer was put at the interface by hand. The potentials have no explicit long-range electrostatics. PET-MAD's energies favour large dipoles more than r²SCAN's do, so it probably exaggerates differences between layers. The slab's free faces can set its gap. The melt's height is fixed by an assumed volume for each oxide, which the added thickness mostly repeats.", "note": "This is one small glass. Its step scatters from glass to glass by 0.6 to 1.2 V, depending on the layer, so only the mean of many is a prediction. A state's shares are as the DFT code divides it among the atoms, and another division would give other shares.", "zero_of_the_shifts": "The blank only adds HfO₂ to HfO₂, which should shift nothing, yet its vacuum step lies 0.26 ± 0.05 V from that of the stack with no layer, for an unknown cause. So the zero of these shifts is unsure by about that much, and those from the blank were mostly more negative than the measured ones. This layer's mean shift is negative from the blank and positive from the stack with no layer, so the calculation doesn't show which way it moves a threshold.", "threshold_shift_of_all_cells_V": {"mean": -0.162, "standard_error": 0.073, "cells": 127, "mean_from_the_stack_with_no_layer": 0.098}, "r2SCAN": {"vacuum_step_hafnia_less_silica_eV": -0.47, "slab_gap_eV": 3.977, "highest_filled_state_shares": {"Si": 0.0, "O": 0.95, "Hf": 0.05, "Y": 0.0, "Ge": 0.0}, "lowest_empty_state_shares": {"Si": 0.06, "O": 0.64, "Hf": 0.06, "Y": 0.04, "Ge": 0.2}, "threshold_shift_V": -0.771, "largest_force_left_eV_per_angstrom": 0.114, "dopants": {"Ge": {"effective_coordination_number": 3.96, "oxygen_bond_angstrom": 1.759, "share_of_its_oxygens_on_Si": 0.27, "share_of_its_oxygens_on_Hf": 0.53}, "Y": {"effective_coordination_number": 4.77, "oxygen_bond_angstrom": 2.222, "share_of_its_oxygens_on_Si": 0.56, "share_of_its_oxygens_on_Hf": 0.44}}, "Si_O_Si_bridges": 41, "oxygens_on_one_Si": 14, "O_O_bonds": 0}, "structure_from_the_learned_potentials": {"cell_angstrom": [10.5, 10.5, 29.0], "elements": "Si Si O O O O Si Si O Si Si Si O O Si O O O O O Si Si Si O Si Si O O Si Si O Si O O O O O Si Si O O O O O O O O O O O Si O Si O O O Si O O O Si O O O O O O O O Si Si O O O O O Hf Hf Hf O O O Hf O O O O O Hf O Hf O Hf O O O O Hf O O Hf O Hf Hf Hf O O Hf Hf O Hf O O O O O Hf O O O O O Hf Hf Hf O Hf O Hf O O O O O O Hf O O O O O Hf O Hf O O O Y O Y O Y O O O O O Ge O Y O O O Ge Ge Ge", "tags": "1110111010001000001010101001111100010000111001100100101001011110011001011121111112121222212121211222122211121122221211122121211222111122222211211111111111111111111111", "positions_angstrom": [[1.325, 1.584, 11.059], [8.265, 0.91, 9.119], [1.976, 5.747, 9.6], [2.651, 1.291, 7.154], [2.218, 1.473, 12.472], [8.353, 9.825, 12.117], [5.622, 6.813, 13.24], [8.625, 1.405, 6.045], [9.11, 5.384, 13.975], [2.862, 2.906, 7.085], [1.826, 6.92, 8.438], [10.411, 3.842, 5.995], [5.673, 5.298, 12.718], [6.499, 3.457, 7.318], [7.624, 4.631, 7.362], [4.256, 3.054, 6.163], [7.015, 5.874, 6.538], [8.949, 10.359, 5.622], [5.749, 9.816, 11.855], [7.37, 8.236, 5.497], [9.748, 10.144, 11.338], [3.783, 0.12, 7.192], [2.555, 4.211, 9.914], [3.461, 9.398, 6.161], [7.049, 8.938, 11.673], [7.291, 8.768, 8.703], [8.755, 1.414, 7.688], [2.526, 3.157, 14.568], [4.137, 2.884, 14.454], [7.774, 3.88, 10.248], [0.018, 3.422, 13.503], [5.087, 4.09, 11.845], [2.096, 7.242, 5.292], [6.136, 8.044, 7.813], [7.091, 1.838, 5.559], [2.155, 8.289, 13.809], [9.135, 4.276, 6.908], [0.604, 6.722, 5.779], [6.324, 7.329, 6.349], [3.176, 3.6, 8.543], [4.717, 2.904, 12.931], [10.389, 1.154, 11.706], [8.065, 2.308, 9.913], [7.843, 4.937, 8.926], [9.776, 2.42, 5.413], [7.332, 8.188, 10.221], [1.608, 8.36, 9.171], [1.421, 3.504, 6.578], [3.222, 7.095, 7.614], [8.792, 4.326, 11.452], [3.409, 7.758, 6.136], [8.639, 8.682, 7.744], [9.842, 4.738, 12.663], [4.869, 7.239, 5.628], [3.039, 9.124, 11.106], [10.0, 7.893, 5.514], [8.78, 8.806, 6.095], [1.779, 0.561, 9.906], [7.026, 10.352, 8.951], [6.232, 3.771, 10.77], [5.495, 0.475, 15.875], [7.009, 7.635, 12.749], [1.458, 3.121, 10.495], [5.224, 0.85, 6.967], [3.758, 9.966, 8.653], [5.875, 6.824, 14.861], [3.704, 4.428, 11.037], [0.204, 5.249, 5.158], [0.657, 6.54, 7.396], [2.556, 9.635, 9.693], [5.748, 2.313, 6.446], [9.398, 10.469, 9.781], [6.103, 4.692, 17.774], [3.315, 4.079, 17.738], [7.938, 2.547, 23.836], [8.535, 8.2, 18.812], [7.687, 6.096, 18.466], [5.006, 4.151, 19.708], [4.972, 7.621, 19.754], [4.298, 7.502, 12.747], [0.979, 2.744, 20.045], [2.688, 6.051, 23.83], [10.277, 7.763, 19.756], [10.38, 2.549, 23.779], [4.364, 1.459, 15.189], [7.94, 6.045, 23.831], [2.682, 9.55, 23.834], [10.334, 7.802, 21.822], [9.085, 7.798, 23.409], [0.962, 9.428, 20.054], [6.498, 9.546, 22.309], [3.99, 6.417, 16.764], [9.086, 0.796, 23.411], [0.88, 7.723, 18.097], [7.611, 4.293, 22.019], [9.419, 10.313, 17.035], [8.452, 3.982, 18.681], [3.832, 0.798, 23.409], [5.084, 0.796, 21.824], [7.613, 0.794, 22.023], [2.219, 6.163, 18.151], [5.085, 7.796, 21.822], [3.832, 7.799, 23.406], [3.834, 4.298, 23.411], [2.377, 2.42, 18.701], [5.888, 9.509, 20.072], [6.356, 2.657, 20.242], [1.249, 6.051, 22.303], [7.698, 9.638, 17.745], [6.301, 5.966, 20.155], [6.498, 6.045, 22.308], [7.612, 7.798, 22.021], [5.084, 4.297, 21.826], [10.336, 0.798, 21.823], [3.279, 0.546, 18.941], [10.381, 6.05, 23.776], [5.214, 8.121, 16.306], [3.385, 8.214, 18.732], [7.386, 0.882, 18.753], [2.362, 7.802, 22.015], [2.363, 0.801, 22.018], [3.795, 5.846, 19.548], [6.497, 2.544, 22.309], [7.28, 2.527, 17.704], [1.246, 9.551, 22.304], [9.077, 6.06, 19.915], [5.253, 0.945, 19.594], [10.376, 9.551, 23.778], [1.249, 2.55, 22.306], [2.687, 2.55, 23.835], [5.295, 2.332, 18.013], [9.377, 2.644, 16.552], [1.086, 6.051, 20.089], [0.237, 8.941, 11.576], [5.123, 9.546, 23.777], [9.085, 4.295, 23.406], [5.129, 2.546, 23.783], [5.131, 6.05, 23.782], [7.934, 9.547, 23.842], [2.363, 4.3, 22.019], [1.241, 1.089, 17.53], [10.2, 4.362, 19.697], [10.335, 4.296, 21.821], [1.995, 9.591, 18.274], [0.567, 1.008, 14.847], [5.376, 10.113, 17.302], [1.458, 6.228, 16.013], [1.684, 7.438, 11.881], [5.171, 9.67, 14.896], [10.192, 4.767, 15.955], [3.735, 2.683, 20.124], [3.963, 9.664, 12.99], [0.516, 5.668, 12.137], [7.224, 8.661, 16.093], [10.21, 8.168, 15.098], [6.124, 7.528, 18.064], [6.891, 1.281, 16.037], [1.394, 7.924, 15.347], [2.418, 8.984, 16.353], [8.332, 7.352, 14.751], [8.579, 6.011, 16.663], [0.799, 4.552, 17.992], [4.936, 4.046, 15.254], [10.316, 1.168, 16.452], [4.632, 4.794, 16.768], [1.245, 2.212, 13.792]]}, "structure_after_r2SCAN": {"cell_angstrom": [10.5, 10.5, 29.0], "elements": "Si Si O O O O Si Si O Si Si Si O O Si O O O O O Si Si Si O Si Si O O Si Si O Si O O O O O Si Si O O O O O O O O O O O Si O Si O O O Si O O O Si O O O O O O O O Si Si O O O O O Hf Hf Hf O O O Hf O O O O O Hf O Hf O Hf O O O O Hf O O Hf O Hf Hf Hf O O Hf Hf O Hf O O O O O Hf O O O O O Hf Hf Hf O Hf O Hf O O O O O O Hf O O O O O Hf O Hf O O O Y O Y O Y O O O O O Ge O Y O O O Ge Ge Ge", "tags": "1110111010001000001010101001111100010000111001100100101001011110011001011121111112121222212121211222122211121122221211122121211222111122222211211111111111111111111111", "positions_angstrom": [[1.328, 1.621, 11.039], [8.254, 0.927, 9.121], [1.969, 5.749, 9.572], [2.651, 1.291, 7.154], [2.204, 1.566, 12.456], [8.36, 9.88, 12.099], [5.668, 6.91, 13.257], [8.625, 1.405, 6.045], [9.167, 5.619, 13.885], [2.862, 2.906, 7.085], [1.826, 6.92, 8.438], [10.411, 3.842, 5.995], [5.694, 5.415, 12.668], [6.499, 3.457, 7.318], [7.624, 4.631, 7.362], [4.256, 3.054, 6.163], [7.015, 5.874, 6.538], [8.949, 10.359, 5.622], [5.76, 9.858, 11.744], [7.37, 8.236, 5.497], [9.756, 10.192, 11.321], [3.783, 0.12, 7.192], [2.558, 4.237, 9.906], [3.461, 9.398, 6.161], [7.067, 8.986, 11.634], [7.291, 8.768, 8.703], [8.755, 1.414, 7.688], [2.461, 3.372, 14.485], [4.075, 3.11, 14.422], [7.763, 3.901, 10.249], [-0.035, 3.536, 13.461], [5.089, 4.192, 11.829], [2.096, 7.242, 5.292], [6.136, 8.044, 7.813], [7.091, 1.838, 5.559], [2.167, 8.516, 13.704], [9.135, 4.276, 6.908], [0.604, 6.722, 5.779], [6.324, 7.329, 6.349], [3.176, 3.6, 8.543], [4.691, 3.027, 12.916], [10.388, 1.201, 11.679], [8.04, 2.325, 9.912], [7.843, 4.937, 8.926], [9.776, 2.42, 5.413], [7.378, 8.193, 10.211], [1.589, 8.38, 9.128], [1.421, 3.504, 6.578], [3.222, 7.095, 7.614], [8.769, 4.386, 11.437], [3.409, 7.758, 6.136], [8.639, 8.682, 7.744], [9.836, 4.856, 12.608], [4.869, 7.239, 5.628], [3.06, 9.104, 11.055], [10.0, 7.893, 5.514], [8.78, 8.806, 6.095], [1.794, 0.577, 9.91], [7.026, 10.352, 8.951], [6.219, 3.812, 10.762], [5.527, 0.796, 15.763], [7.037, 7.719, 12.722], [1.458, 3.153, 10.469], [5.224, 0.85, 6.967], [3.758, 9.966, 8.653], [5.968, 6.992, 14.865], [3.707, 4.511, 11.012], [0.204, 5.249, 5.158], [0.657, 6.54, 7.396], [2.539, 9.639, 9.668], [5.748, 2.313, 6.446], [9.406, 10.5, 9.762], [6.204, 5.013, 17.586], [3.418, 4.398, 17.619], [8.064, 2.865, 23.665], [8.622, 8.445, 18.697], [7.807, 6.395, 18.34], [5.09, 4.452, 19.546], [5.082, 7.922, 19.601], [4.329, 7.611, 12.825], [1.085, 3.041, 19.901], [2.814, 6.37, 23.659], [10.392, 8.065, 19.59], [10.505, 2.868, 23.608], [4.284, 1.738, 15.242], [8.066, 6.364, 23.66], [2.807, 9.869, 23.662], [10.459, 8.121, 21.651], [9.21, 8.117, 23.238], [1.093, 9.718, 19.896], [6.623, 9.865, 22.138], [4.055, 6.737, 16.654], [9.211, 1.114, 23.24], [0.992, 8.031, 17.929], [7.736, 4.612, 21.848], [9.408, 10.555, 17.014], [8.549, 4.288, 18.525], [3.957, 1.116, 23.238], [5.209, 1.115, 21.653], [7.738, 1.113, 21.852], [2.299, 6.438, 18.02], [5.21, 8.114, 21.651], [3.957, 8.118, 23.235], [3.96, 4.617, 23.239], [2.468, 2.722, 18.546], [6.073, 9.815, 19.865], [6.463, 2.987, 20.07], [1.374, 6.37, 22.132], [7.651, 9.869, 17.714], [6.416, 6.278, 19.986], [6.624, 6.364, 22.137], [7.737, 8.116, 21.85], [5.209, 4.616, 21.655], [10.461, 1.116, 21.652], [3.385, 0.865, 18.778], [10.506, 6.369, 23.605], [5.247, 8.435, 16.187], [3.527, 8.562, 18.591], [7.439, 1.207, 18.573], [2.487, 8.121, 21.844], [2.489, 1.12, 21.846], [3.908, 6.173, 19.4], [6.623, 2.862, 22.138], [7.354, 2.848, 17.532], [1.371, 9.87, 22.132], [9.21, 6.344, 19.772], [5.353, 1.265, 19.428], [10.501, 9.87, 23.607], [1.374, 2.869, 22.134], [2.812, 2.869, 23.664], [5.361, 2.672, 17.881], [9.427, 2.884, 16.451], [1.201, 6.358, 19.917], [0.242, 8.987, 11.532], [5.248, 9.865, 23.605], [9.211, 4.614, 23.235], [5.254, 2.865, 23.612], [5.256, 6.369, 23.611], [8.059, 9.866, 23.67], [2.488, 4.618, 21.848], [1.291, 1.365, 17.414], [10.296, 4.641, 19.542], [10.46, 4.615, 21.649], [2.118, 9.904, 18.132], [0.556, 1.139, 14.79], [5.444, 10.43, 17.187], [1.535, 6.48, 15.887], [1.694, 7.496, 11.887], [5.209, 9.993, 14.775], [10.269, 5.001, 15.836], [3.816, 2.996, 19.975], [3.974, 9.778, 12.905], [0.554, 5.697, 12.032], [7.272, 9.005, 15.956], [10.288, 8.458, 15.041], [6.237, 7.871, 17.906], [6.881, 1.667, 15.847], [1.469, 8.187, 15.277], [2.578, 9.234, 16.215], [8.414, 7.635, 14.708], [8.71, 6.31, 16.545], [0.908, 4.808, 17.848], [4.862, 4.343, 15.107], [10.316, 1.373, 16.394], [4.713, 5.122, 16.624], [1.216, 2.351, 13.747]]}, "run_times": ["melt and quench of 2 cells with the learned potential PET-MAD, 64 runs (166 atoms): 2,985 to 5,822 s each on 4 vCPUs (AMD EPYC, Intel Xeon).", "r²SCAN relaxation, 128 runs (166 atoms): 103 to 894 s each on 16 vCPUs (AMD EPYC, Intel Xeon).", "HSE06 single point, 4 runs (166 atoms): 470 to 863 s each on 16 vCPUs (AMD EPYC, Intel Xeon)."]}